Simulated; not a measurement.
{"formula": "Sc4Rh2Ir", "space_group": "R-3m", "property": "plasma frequency and Fermi velocity", "method": {"name": "r²SCAN", "program": "The DFT code and BoltzTraP2 26.3.1", "known_error": "In our tests on 28 metals, its plasma frequencies missed the measured ones by 13% in the median and were mostly too high, most of all in the magnets Fe and FeSn, at 1.7 and 2.6 times the measured."}, "notes": ["BoltzTraP2 interpolated the bands from 396 irreducible k-points. The sums over the Fermi surface are at 300 K, without spin–orbit coupling. The plasma frequency is Drude's, unscreened. All electrons are taken to have one mean free path λ, which isn't calculated. Correlations that make electrons heavier are left out."], "values": {"plasma_frequency_eV": 3.6, "rms_fermi_velocity_1e5_m_per_s": 3.74, "resistivity_times_mean_free_path_1e-16_ohm_m2": 15.2, "lowest_plasma_frequency_eV": 3.48, "highest_plasma_frequency_eV": 3.82, "resistivity_times_mean_free_path_along_best_axis_1e-16_ohm_m2": 13.5, "resistivity_times_mean_free_path_along_worst_axis_1e-16_ohm_m2": 16.3}, "structure": {"cell": {"a": 4.515, "c": 22.156}, "sites": [["Sc", "6c", 0, 0, 0.126], ["Sc", "6c", 0, 0, 0.3771], ["Rh", "6c", 0, 0, 0.2516], ["Ir", "3a", 0, 0, 0]], "relaxed_in": "r²SCAN", "starting_structure": "a calculated one from the Alexandria database"}, "ground_state": {"method": "r²SCAN", "program": "dft", "energy_above_hull_meV_per_atom": 78, "magnetic_order": "none"}, "notes_on_the_results": {"notes": ["The plasma frequency is 3.48 eV in the ab plane and 3.82 along c, with a root mean square of 3.60. On their own k-mesh, these sums have 0.66 states per eV and atom at the Fermi level.", "The resistivity times λ is 16.3 × 10⁻¹⁶ Ω m² in the ab plane and 13.5 along c, with a harmonic mean of 15.2."]}, "run_times": {"this_property": ["r²SCAN single point with band energies, 2 runs (7 atoms, 392 k-points): 12 s (bands at 58 k-points) and 25 s (bands at 169 k-points) on 4 vCPUs (AMD EPYC).", "r²SCAN single point with band energies, 3 runs (7 atoms, 392 k-points): from 9 s to 15 s (both of those: bands at 320 k-points) on 16 vCPUs (AMD EPYC), summing to 35 s.", "BoltzTraP2, band interpolation and Boltzmann transport, 3 runs (7 atoms, 3 bands): from 3 s (169 irreducible k-points) to 5 s (396 irreducible k-points) on 4 vCPUs (AMD EPYC), summing to 12 s.", "Together these used 13 vCPU-minutes."]}}